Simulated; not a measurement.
{"series": "Capture at the levels of Ga_Sb in zinc-blende GaSb", "what_changes": "the charge", "about": "These values are gathered from the members' own records, and the series may have further members that aren't given here. A pair of members is compared in the methods that have both. The methods disagree on it if two put it in opposite orders, each by more than any stated margin, and it's otherwise too close to tell if one is within that margin. Signs are counted likewise. A percentage is null where the mean size is within the margin. Agreement between methods doesn't show that they're right.", "quantities": [{"quantity": "the level above the valence band, in eV", "methods_and_checks": ["DFT, in supercells of 120 to 224 sites, with the screened hybrid HSE06, r²SCAN with 1/ε∞ of exact exchange (DD-r²SCAN), the middle-range hybrid HISS and plain r²SCAN. Each has its own band edges and its own curves, along the line between the two charges' minima. A small v is a vacancy. HSE06's levels passed their lab check, missing 55 measured ones, mostly in Si, Ge and GaN, by 0.13 eV on average (10% of the gap), while HISS's and r²SCAN's failed it. HSE06's differences within a host missed by 0.14 eV, nearly their own mean size, its only three in oxides were about 0.4 eV too shallow, and no gate oxide or silicon nitride was checked."], "members": [{"member": "(0/-1)", "note": "Its own record has further notes.", "HSE06": 0.09}, {"member": "(-1/-2)", "note": "Its own record has further notes.", "HSE06": 0.24, "HISS": 0.3}]}, {"quantity": "the mean of the two charges' relaxation energies, in eV", "methods_and_checks": ["DFT, in supercells of 120 to 224 sites, with the screened hybrid HSE06, r²SCAN with 1/ε∞ of exact exchange (DD-r²SCAN), the middle-range hybrid HISS and plain r²SCAN. Each has its own band edges and its own curves, along the line between the two charges' minima. A small v is a vacancy. These missed their lab check: 20 in HSE06, mostly in GaN, were too large by 0.17 eV on average (53% of their mean), as an offset and not a factor, though changes within a host were good to 28%."], "members": [{"member": "(0/-1)", "note": "Its own record has further notes.", "HSE06": 0.03}, {"member": "(-1/-2)", "note": "Its own record has further notes. HSE06's and HISS's rest on an extended curve.", "HSE06": 0.06, "HISS": 0.14}]}, {"quantity": "the classical barrier to capturing an electron, in eV, where the level is in the gap and the curves give one under 2.5", "methods_and_checks": ["DFT, in supercells of 120 to 224 sites, with the screened hybrid HSE06, r²SCAN with 1/ε∞ of exact exchange (DD-r²SCAN), the middle-range hybrid HISS and plain r²SCAN. Each has its own band edges and its own curves, along the line between the two charges' minima. A small v is a vacancy. These missed their lab check: half of 16 in HSE06 were 0.12 to 2.3 eV where the measured activation energy is under 0.09, so a high one doesn't show that the real capture is slow."], "members": [{"member": "(0/-1)", "note": "Its own record has further notes. HSE06's rests on an extended curve."}, {"member": "(-1/-2)", "note": "Its own record has further notes."}]}, {"quantity": "the classical barrier to capturing a hole, in eV, where the level is in the gap and the curves give one under 2.5", "methods_and_checks": ["DFT, in supercells of 120 to 224 sites, with the screened hybrid HSE06, r²SCAN with 1/ε∞ of exact exchange (DD-r²SCAN), the middle-range hybrid HISS and plain r²SCAN. Each has its own band edges and its own curves, along the line between the two charges' minima. A small v is a vacancy. These missed their lab check: half of 16 in HSE06 were 0.12 to 2.3 eV where the measured activation energy is under 0.09, so a high one doesn't show that the real capture is slow."], "members": [{"member": "(0/-1)", "note": "Its own record has further notes. HSE06's rests on an extended curve.", "HSE06": 0.04}, {"member": "(-1/-2)", "note": "Its own record has further notes. HSE06's and HISS's rest on an extended curve."}]}]}